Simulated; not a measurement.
{"formula": "Ca2HfTiO6", "space_group": "P2_1/c", "property": "band gap under pressure", "method": {"name": "r²SCAN, from cells of slightly less and more volume with the shape and atoms relaxed, at 0 K", "program": "dft", "known_error": "In our tests of r²SCAN on nine mostly stiff crystals without moments, the gap's dE/d ln V was on average 1.0 eV from the measured one and its dE/dP 7 meV per GPa, though a soft crystal's error per GPa can be many times that."}, "notes": ["The slopes leave out spin–orbit coupling, which can change them.", "The remaining notes are on the crystal's structure and ground state.", "In a wide-gap oxide of Ti, V, Nb, Ta, Mo or W, the gap in r²SCAN is typically 0 to 15% below the measured edge of absorption, by our tests."], "structure": {"cell": {"a": 5.458, "b": 5.6, "c": 9.501, "beta": 124.85}, "sites": [["Ca", "4e", 0.2618, 0.0479, 0.7501], ["Hf", "2a", 0, 0, 0], ["Ti", "2d", 0.5, 0, 0.5], ["O", "4e", 0.1656, 0.0288, 0.2572], ["O", "4e", 0.2587, 0.6991, 0.0477], ["O", "4e", 0.3524, 0.2117, 0.0489]], "relaxed_in": "r²SCAN", "starting_structure": "a calculated one from the Alexandria database"}, "values": {"gap_slope_with_pressure_meV_per_GPa": 13.0, "gap_slope_with_log_volume_eV": -2.33, "least_direct_gap_slope_with_log_volume_eV": -2.33, "hydrostatic_bulk_modulus_GPa": 180}, "ground_state": {"method": "r²SCAN", "program": "dft", "energy_above_hull_meV_per_atom": 12, "band_gap_eV": 3.46, "band_gap_with_spin_orbit_eV": 3.44, "magnetic_order": "none"}, "notes_on_the_results": {"notes": ["With 2% less and more volume (steps of 0.02 in ln V), and the shape and atoms relaxed, the pressure changes by +3.74 and −3.45 GPa, which is a bulk modulus of 180 GPa. Each 1% of volume changes a by 0.35%, b by 0.30% and c by 0.35%, and the angles too.", "The r²SCAN gap changes by +46 meV when squeezed and by −48 meV when stretched, so dE/d ln V is −2.33 eV and dE/dP is 13.0 meV per GPa.", "The gap stays direct, so the least direct gap has nearly the same slope."]}, "run_times": {"this_property": ["r²SCAN relaxation in a fixed cell, 7 runs (20 atoms, 160 k-points): from 13 s (1 step) to 27 s (4 steps) on 16 vCPUs (AMD EPYC), summing to 2.4 min.", "r²SCAN single point with band energies, 3 runs (20 atoms, 36 k-points): from 9 s (bands at 46 k-points) to 12 s (bands at 66 k-points) on 16 vCPUs (AMD EPYC), summing to 31 s.", "Together these used 46 vCPU-minutes."]}}